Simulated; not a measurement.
{"formula": "TaCu2Zn", "space_group": "P4/mmm", "property": "plasma frequency and Fermi velocity", "method": {"name": "r²SCAN", "program": "The DFT code and BoltzTraP2 26.3.1", "known_error": "In our tests on 28 metals, its plasma frequencies missed the measured ones by 13% in the median and were mostly too high, most of all in the magnets Fe and FeSn, at 1.7 and 2.6 times the measured."}, "notes": ["BoltzTraP2 interpolated the bands from 355 irreducible k-points. The sums over the Fermi surface are at 300 K, without spin–orbit coupling. The plasma frequency is Drude's, unscreened. All electrons are taken to have one mean free path λ, which isn't calculated. Correlations that make electrons heavier are left out."], "structure": {"cell": {"a": 2.804, "c": 6.927}, "sites": [["Ta", "1a", 0, 0, 0], ["Cu", "2h", 0.5, 0.5, 0.2721], ["Zn", "1b", 0, 0, 0.5]], "relaxed_in": "r²SCAN", "starting_structure": "a calculated one from the Alexandria database"}, "values": {"plasma_frequency_eV": 7.13, "rms_fermi_velocity_1e5_m_per_s": 6.5, "resistivity_times_mean_free_path_1e-16_ohm_m2": 6.86, "lowest_plasma_frequency_eV": 6.05, "highest_plasma_frequency_eV": 7.61, "resistivity_times_mean_free_path_along_best_axis_1e-16_ohm_m2": 6.02, "resistivity_times_mean_free_path_along_worst_axis_1e-16_ohm_m2": 9.5}, "ground_state": {"method": "r²SCAN", "program": "dft", "energy_above_hull_meV_per_atom": 74, "magnetic_order": "none"}, "notes_on_the_results": {"notes": ["The plasma frequency is 7.61 eV in the ab plane and 6.05 along c, with a root mean square of 7.13. On their own k-mesh, these sums have 0.63 states per eV and atom at the Fermi level.", "The resistivity times λ is 6.02 × 10⁻¹⁶ Ω m² in the ab plane and 9.50 along c, with a harmonic mean of 6.86."]}, "run_times": {"this_property": ["r²SCAN single point with band energies, 3 runs (4 atoms, 784 k-points): from 8 s (bands at 140 k-points) to 14 s (bands at 320 k-points) on 4 vCPUs (AMD EPYC), summing to 33 s.", "BoltzTraP2, band interpolation and Boltzmann transport, 2 runs (4 atoms, 4 bands): 9 s (355 irreducible k-points) and 10 s (140 irreducible k-points) on 4 vCPUs (AMD EPYC).", "Together these used 3.5 vCPU-minutes."]}}